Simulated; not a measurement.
{"formula": "Zr2TiNi4P4", "space_group": "Pm", "property": "optical response and colour of a metal", "method": {"name": "r²SCAN", "program": "dft", "known_error": "In our tests on 21 metals, its reflectance near 633 nm missed the measured one by 4 percentage points in the median, but by 19 to 28 in copper, TiN and AuAl₂, and in an earlier test by 38 in VN."}, "notes": ["The spectrum is that of independent particles, without local fields or spin–orbit coupling. The free electrons' damping isn't calculated, but taken as 0.1 eV. The transitions between bands are smeared by 0.1 eV, and their lifetimes, which would smooth peaks and dips, are left out.", "A reflectance is a flat surface's at normal incidence, and the colour is that of its mirror reflection in daylight. They and ε are means over polarisations. The film is free-standing and has that mean ε, and the sunlight is AM1.5G. The sphere is far smaller than the wavelength, and a value for a range is a mean over photon energy."], "caution": "Some of these results are doubtful; see the notes after them.", "values": {"unscreened_plasma_energy_of_free_electrons_eV": null, "polarisation_of_plasmon_and_onset": "none, as they are those of the mean ε", "lowest_plasmon_eV": null, "interband_onset_eV": null, "reflectance_percent": {"450 nm": 45, "550 nm": 51, "633 nm": 50, "650 nm": 51}, "permittivity_at_633_nm": {"ε1": 5.7, "ε2": 20}, "interband_ε2": {"0.5 eV": 29, "0.75 eV": 37, "1 eV": 35, "1.25 eV": 27, "1.5 eV": 26, "2 eV": 20, "3 eV": 14, "5 eV": 9.9}, "colour_CIELAB": {"L*": 76, "a*": -1, "b*": 4, "C*": 4}, "sunlight_absorbed_by_an_opaque_piece_percent": 48, "daylight_through_a_10_nm_film_percent": 23, "width_of_hyperbolic_range_eV": 0.0, "absorption_of_a_small_sphere_in_water_um2_per_um3": {"400 to 700 nm": 14, "700 to 1350 nm": 4.1}, "mean_interband_ε2_from_800_to_2500_nm": 31}, "structure": {"cell": {"a": 6.128, "b": 3.651, "c": 6.962, "beta": 90.78}, "sites": [["Zr", "1a", 0, 0, 0], ["Zr", "1b", 0.0525, 0.5, 0.6259], ["Ti", "1a", 0.5048, 0, 0.1435], ["Ni", "1a", 0.3896, 0, 0.7521], ["Ni", "1a", 0.8874, 0, 0.3743], ["Ni", "1b", 0.1721, 0.5, 0.2559], ["Ni", "1b", 0.6668, 0.5, 0.8708], ["P", "1a", 0.2845, 0, 0.4303], ["P", "1a", 0.7476, 0, 0.6832], ["P", "1b", 0.3074, 0.5, 0.9431], ["P", "1b", 0.78, 0.5, 0.2051]], "relaxed_in": "r²SCAN", "starting_structure": "a calculated one from the Open Quantum Materials Database"}, "ground_state": {"method": "r²SCAN", "program": "dft", "energy_above_hull_meV_per_atom": 94, "magnetic_order": "none"}, "notes_on_the_results": {"notes": ["In this method it is a semimetal, whose few free carriers depend on how the Fermi level is smeared. Their plasma energy comes out about 1.1 eV (1.3 at 43° from a, 1.2 along b and 1.0 at 44° from c), which is too rough to count as a value, and the plasmon gets none either.", "Up to 8 eV, the mean ε₂ of the transitions between bands has a local peak of 37 at 0.8 eV. It is already over 1 at 0.3 eV, the lowest energy that is looked at, so no onset is given.", "At 633 nm, depending on the polarisation, the reflectance runs from 47 to 52%, a contrast of 5 points.", "The absorption of a small sphere of it in water has no strong, clear peak between 0.5 and 5 eV, but rises to 42 μm² per μm³ by 5 eV. The sphere's plasmon needs ε₁ near −3.5 and a small ε₂.", "From 5.40 eV to 7.31 eV, ε₁ is negative for one polarisation and positive for another, and that is the widest of several such stretches. But to count as hyperbolic it has to be larger in size than ε₂ in both, and no such range is 0.05 eV wide. Within that stretch it comes nearest at 6.60 eV, where ε is −1.3 + 7.6i at 15° from c and 1.3 + 6.6i at 16° from a."]}, "run_times": {"this_property": ["r²SCAN single point with independent-particle optics (11 atoms, 378 k-points, 149 bands, k·p interpolation between the k-points): 1.8 min on 16 vCPUs (Intel Xeon)."]}}